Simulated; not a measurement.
{"formula": "LiVO2", "space_group": "R-3m", "property": "the elastic constants, and the bulk, shear and Young's moduli, in HSE06", "method": {"name": "small strains in HSE06, starting from the crystal as relaxed in HSE06", "program": "dft", "run_in": "HSE06", "as_run": ["The DFT code strained the relaxed crystal in HSE06. Its stresses aren't corrected for its coarse k-mesh, since we make no such correction for a magnetic insulator."], "in_general": "The crystal is relaxed in HSE06, with D3 dispersion if its ground state is in HSE06+D3 or has layers, chains or molecules, and strained slightly along each independent direction, in its magnetic order. Each cell's atoms are relaxed on a coarse k-mesh, and r²SCAN's change of stress on a fine one corrects for that, except in magnetic, correlated or nearly gapless insulators. The moduli are Hill's means at 0 K. The DFT code relaxes the crystal and each strained cell's atoms, and gives the stresses. Our own scripts combine them and fit the constants."}, "notes": ["The DFT code strained the relaxed crystal in HSE06. Its stresses aren't corrected for its coarse k-mesh, since we make no such correction for a magnetic insulator."], "structure": {"cell": {"a": 2.915, "c": 14.52}, "sites": [["Li", "3a", 0, 0, 0], ["V", "3b", 0, 0, 0.5], ["O", "6c", 0, 0, 0.2431]], "relaxed_in": "HSE06", "starting_structure": "a calculated one from the Materials Project"}, "values": {"bulk_modulus_in_HSE06_in_GPa": 133, "shear_modulus_in_HSE06_in_GPa": 80, "Young's_modulus_in_HSE06_in_GPa": 201}, "notes_on_the_results": {"notes": ["Elastic constants in GPa (atoms relaxed under strains of about 1%, x along a and y in the plane of a and b, averaged over magnetic domains): C₁₁ = 308, C₁₂ = 83.7, C₁₃ = 50.4, C₃₃ = 229, C₄₄ = 53.6, C₁₄ = −19.7.", "A polycrystal, by Hill's mean: bulk modulus 133 GPa, shear modulus 80.4 GPa, Young's modulus 201 GPa, Poisson's ratio 0.25."]}, "run_times": {"this_calculation": ["HSE06 relaxation in a fixed cell for the elastic constants, 9 runs (8 atoms, 120 k-points, spin-polarised): from 12 s (3 steps) to 53 s (4 steps) on 16 vCPUs, summing to 4.2 min."]}}